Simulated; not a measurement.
{"formula": "TiPdB", "space_group": "Cmcm", "property": "optical response and colour of a metal", "method": {"name": "r²SCAN", "program": "dft", "known_error": "In our tests on 21 metals, its reflectance near 633 nm missed the measured one by 4 percentage points in the median, but by 19 to 28 in copper, TiN and AuAl₂, and in an earlier test by 38 in VN."}, "notes": ["The spectrum is that of independent particles, without local fields or spin–orbit coupling. The free electrons' damping isn't calculated, but taken as 0.1 eV. The transitions between bands are smeared by 0.1 eV, and their lifetimes, which would smooth peaks and dips, are left out.", "A reflectance is a flat surface's at normal incidence, and the colour is that of its mirror reflection in daylight. They and ε are means over polarisations. The film is free-standing and has that mean ε, and the sunlight is AM1.5G. The sphere is far smaller than the wavelength, and a value for a range is a mean over photon energy.", "The lowest plasmon is taken as the first energy at which ε₁ rises through zero with an ε₂ under 2, or under 5 if that zero is sharp. The strongest peak of energy loss can lie far higher. Over 8 eV ε₁ often grazes zero, so the plasmon can be many eV wide, and another zero could have counted. Its energy hasn't been tested against measurement."], "structure": {"cell": {"a": 3.209, "b": 14.651, "c": 3.037}, "sites": [["Ti", "4c", 0, 0.087, 0.25], ["Pd", "4c", 0, 0.3095, 0.25], ["B", "4c", 0, 0.4706, 0.25]], "relaxed_in": "r²SCAN", "starting_structure": "a calculated one from the Alexandria database"}, "values": {"unscreened_plasma_energy_of_free_electrons_eV": 4.91, "least_unscreened_plasma_energy_over_polarisations_eV": 2.1, "polarisation_of_plasmon_and_onset": "along a", "lowest_plasmon_eV": 16.6, "interband_onset_eV": null, "reflectance_percent": {"450 nm": 50, "550 nm": 54, "633 nm": 55, "650 nm": 55}, "permittivity_at_633_nm": {"ε1": 4.4, "ε2": 21}, "interband_ε2": {"0.5 eV": 32, "0.75 eV": 21, "1 eV": 24, "1.25 eV": 22, "1.5 eV": 23, "2 eV": 20, "3 eV": 18, "5 eV": 10}, "colour_CIELAB": {"L*": 78, "a*": -1, "b*": 2, "C*": 2}, "sunlight_absorbed_by_an_opaque_piece_percent": 41, "daylight_through_a_10_nm_film_percent": 21, "width_of_hyperbolic_range_eV": 0.08, "absorption_of_a_small_sphere_in_water_um2_per_um3": {"400 to 700 nm": 13, "700 to 1350 nm": 4.8}, "mean_interband_ε2_from_800_to_2500_nm": 23}, "ground_state": {"method": "r²SCAN", "program": "dft", "energy_above_hull_meV_per_atom": 75, "magnetic_order": "none"}, "notes_on_the_results": {"notes": ["The free electrons' plasma energy is 4.91 eV (6.0 along a, 2.1 along b and 5.6 along c). The plasmon is given for light polarised along a, where the crystal conducts best. That polarisation's ε₁ first rises through zero at 2.33 eV, but with an ε₂ of 13 that is too damped to count as a plasmon. The lowest zero that is sharp, or has little loss, is the plasmon at 16.60 eV. By axis, the lowest plasmons are: none under 8 eV (a zero at 2.33 eV is too damped) along a, none under 8 eV (a zero at 0.40 eV is too damped) along b and 7.94 eV (a zero at 1.28 eV is too damped) along c.", "For light polarised along a, the ε₂ of the transitions between bands is already over 1 at 0.3 eV, the lowest energy that is looked at, so no onset is given. A clear window, in which it stays under 1 just above the plasmon, is looked for only where the plasmon lies under 5 eV.", "At 633 nm, by axis, ε is −5.3 + 12i along a, 15 + 21i along b and 3.4 + 29i along c. Depending on the polarisation, it reflects 56% along a, 50% along b and 58% along c, a contrast of 8 points.", "The absorption of a small sphere of it in water has no strong, clear peak between 0.5 and 5 eV, but rises to 51 μm² per μm³ by 5 eV. The sphere's plasmon needs ε₁ near −3.5 and a small ε₂.", "From 0.69 eV to 0.77 eV the crystal is hyperbolic: ε₁ is negative for one polarisation and positive for another, and in both larger in size than ε₂. The loss matters least at 0.72 eV, where ε is −70 + 36i along a, 23 + 22i along b and −35 + 24i along c. Its lower end is set by the positive ε₁, and just beyond it ε is 21 + 22i along b. Its upper end is set by the positive ε₁, and just beyond it ε is 24 + 24i along b."]}, "run_times": {"this_property": ["r²SCAN single point with independent-particle optics (6 atoms, 800 k-points, 78 bands, k·p interpolation between the k-points): 72 s on 4 vCPUs (AMD EPYC)."]}}